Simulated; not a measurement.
{"material": "K(110) on MoSi-ended Mo₅Si₃(110) (W₅Si₃ structure)", "family": "metal films on silicides and a germanide", "design": {"metal": "K(110)", "substrate": "Mo5Si3(110):MoSi"}, "interface": "K(110) on MoSi-ended Mo₅Si₃(110) (W₅Si₃ structure)", "metal_structure": "bcc", "model": "A clean film on a clean face, at 0 K. It is strained to a common cell with at least six of its atoms to a layer, and never to a smaller one or a multiple of that, even where the two lattices match, so it usually meets the face at many different sites. The work of adhesion is the work to part them, or twice the metal's surface energy if that is less. The contact angle follows from it by the Young–Dupré equation.", "method": "r²SCAN+rVV10 with PAW at 450 eV, in the DFT code. The learned potential PET-MAD searched for the face's reconstruction and the film's placing, and DFT relaxed the lowest that it found, with the ceramic's lower half held and the film's outer layers rigid. There is no dipole correction. Each material's crystal and surface energy, and an insulator's band edges, were calculated once beforehand, and aren't among this design's timed runs.", "check_against_measurements": {"summary": "No measurement of wetting was found for these crystals, so the values are unchecked. On insulating oxides and halides, the same method's changes were 0.73 J/m² off, against 0.84 for predicting none.", "properties": {}}, "warnings": ["This face's ending names its highest atoms, or an ionic crystal's highest cation, which needn't make up its whole outer plane.", "To fit the cell, the film is strained by over 7% in one direction, far more than a thick film would hold. The work to part is that strained film's, while the metal's surface energy, which sets the contact angle and caps the work of adhesion, is the unstrained one."], "caution": "Some of these results are doubtful; see the notes after them.", "work_of_adhesion_J_per_m2": 0.26, "work_to_part_J_per_m2": 1.19, "work_to_part_before_sides_relax_J_per_m2": 1.25, "work_to_part_by_PET_MAD_J_per_m2": 0.68, "given_back_as_sides_relax_J_per_m2": {"film": 0.04, "ceramic": 0.01}, "contact_angle_degrees": 0, "metal_surface_energy_J_per_m2": 0.13, "ceramic_surface_energy_mean_of_both_faces_J_per_m2": 2.82, "first_layer_above_highest_ceramic_atom_angstrom": 2.62, "first_layer_to_nearest_ceramic_atom": {"K–Mo": {"least_angstrom": 3.43, "mean_angstrom": 3.61, "film_atoms": 7, "film_atoms_near_the_least": 6, "near_means_within_angstrom": 0.35}, "K–Si": {"least_angstrom": 3.11, "mean_angstrom": 3.4, "film_atoms": 7, "film_atoms_near_the_least": 4, "near_means_within_angstrom": 0.35}}, "in_the_top_angstrom_of_a_cell_of_the_bare_face": "1 Si and 2 Mo", "area_angstrom2": 133.0, "film_principal_strains": [0.055, -0.094], "angle_as_laid_between_film_shortest_in_plane_bond_and_face_shortest_repeat_degrees": 54.3, "k_mesh": [5, 1, 1], "crystals": ["Mo₅Si₃ is indexed in I4/mcm, with a = 9.626 Å, c = 4.884 Å, as DFT relaxed it. It started from the Crystallography Open Database's entry 1537674, which PET-MAD relaxed first."], "structure_relaxed_by_PET_MAD": {"cell_angstrom": [[1.649, -4.597, 0.0], [25.628, 9.194, 0.0], [0.0, 0.0, 38.018]], "elements": ["Mo", "Mo", "Mo", "Mo", "Mo", "Mo", "Mo", "Mo", "Si", "Si", "Si", "Si", "Mo", "Mo", "Mo", "Mo", "Mo", "Mo", "Mo", "Mo", "Mo", "Mo", "Mo", "Mo", "Mo", "Mo", "Mo", "Mo", "Si", "Si", "Si", "Si", "Si", "Si", "Si", "Si", "Mo", "Mo", "Mo", "Mo", "Mo", "Mo", "Mo", "Mo", "Si", "Si", "Si", "Si", "Mo", "Mo", "Mo", "Mo", "Mo", "Mo", "Mo", "Mo", "Si", "Si", "Si", "Si", "Si", "Si", "Si", "Si", "Mo", "Mo", "Mo", "Mo", "Mo", "Mo", "Mo", "Mo", "Si", "Si", "Si", "Si", "Mo", "Mo", "Mo", "Mo", "Mo", "Mo", "Mo", "Mo", "Mo", "Mo", "Mo", "Mo", "Mo", "Mo", "Mo", "Mo", "Si", "Si", "Si", "Si", "Si", "Si", "Si", "Si", "Mo", "Mo", "Mo", "Mo", "Mo", "Mo", "Mo", "Mo", "Si", "Si", "Si", "Si", "Mo", "Mo", "Mo", "Mo", "Mo", "Mo", "Mo", "Mo", "Si", "Si", "Si", "Si", "Si", "Si", "Si", "Si", "K", "K", "K", "K", "K", "K", "K", "K", "K", "K", "K", "K", "K", "K", "K", "K", "K", "K", "K", "K", "K", "K", "K", "K", "K", "K", "K", "K"], "positions_angstrom": [[11.593, 1.56, 17.906], [18.827, 1.561, 17.898], [24.457, 6.159, 17.908], [6.088, -3.001, 17.907], [9.191, 0.722, 17.911], [16.459, 0.711, 17.916], [22.056, 5.326, 17.912], [3.717, -3.902, 17.897], [11.275, -1.152, 18.063], [16.85, 3.446, 18.051], [24.066, 3.446, 18.097], [4.033, -1.182, 18.062], [7.352, 2.644, 17.074], [14.592, 2.64, 17.076], [20.181, 7.249, 17.036], [1.791, -1.974, 17.04], [13.506, -0.345, 17.032], [19.091, 4.257, 17.064], [26.315, 4.243, 17.064], [6.285, -0.335, 17.064], [10.009, 2.311, 15.673], [17.245, 2.314, 15.662], [22.831, 6.913, 15.687], [4.443, -2.288, 15.669], [10.847, -0.014, 15.673], [16.433, 4.583, 15.661], [23.67, 4.583, 15.683], [3.626, -0.018, 15.672], [12.604, 1.931, 15.672], [19.832, 1.931, 15.668], [25.417, 6.527, 15.662], [7.027, -2.671, 15.653], [8.265, 0.369, 15.656], [15.503, 0.374, 15.664], [21.076, 4.969, 15.667], [2.683, -4.234, 15.673], [11.864, 4.256, 14.338], [19.096, 4.258, 14.326], [24.683, 8.852, 14.329], [6.285, -0.343, 14.325], [9.004, -1.959, 14.324], [14.582, 2.638, 14.328], [21.817, 2.64, 14.334], [1.776, -1.961, 14.333], [9.611, 3.446, 13.369], [16.84, 3.445, 13.364], [22.425, 8.041, 13.373], [4.029, -1.155, 13.367], [9.165, 0.692, 13.273], [16.392, 0.691, 13.274], [21.98, 5.29, 13.282], [3.584, -3.908, 13.282], [11.706, 1.604, 13.283], [17.291, 6.203, 13.278], [24.522, 6.2, 13.281], [4.477, 1.602, 13.274], [13.222, 3.448, 12.264], [20.456, 3.451, 12.263], [0.411, -1.148, 12.263], [7.642, -1.148, 12.261], [14.048, 1.152, 12.264], [19.633, 5.749, 12.263], [1.237, -3.446, 12.263], [6.819, 1.151, 12.261], [10.887, 3.906, 11.251], [18.118, 3.906, 11.251], [23.701, 8.502, 11.251], [5.305, -0.691, 11.251], [8.334, 2.99, 11.251], [15.565, 2.99, 11.251], [21.148, 7.586, 11.251], [2.751, -1.607, 11.251], [10.435, 1.149, 11.127], [16.017, 5.746, 11.127], [23.249, 5.746, 11.127], [3.203, 1.149, 11.127], [8.165, 0.335, 10.202], [13.747, 4.931, 10.202], [20.979, 4.931, 10.202], [0.934, 0.335, 10.202], [12.705, 1.964, 10.202], [18.287, 6.56, 10.202], [25.519, 6.56, 10.202], [5.474, 1.964, 10.202], [10.842, 0.014, 8.844], [16.424, 4.611, 8.844], [23.656, 4.611, 8.844], [3.611, 0.014, 8.844], [10.028, 2.284, 8.844], [17.259, 2.284, 8.844], [22.842, 6.881, 8.844], [4.446, -2.312, 8.844], [11.753, 4.216, 8.858], [18.984, 4.216, 8.858], [24.567, 8.813, 8.858], [6.171, -0.381, 8.858], [7.468, 2.679, 8.858], [14.699, 2.679, 8.858], [20.282, 7.275, 8.858], [1.886, -1.918, 8.858], [12.659, 1.947, 7.512], [18.242, 6.544, 7.512], [25.473, 6.544, 7.512], [5.428, 1.947, 7.512], [8.211, 0.352, 7.512], [15.443, 0.352, 7.512], [21.025, 4.948, 7.512], [2.629, -4.245, 7.512], [10.436, 1.149, 6.442], [16.018, 5.746, 6.442], [23.25, 5.746, 6.442], [3.204, 1.149, 6.442], [8.347, 2.994, 6.526], [15.578, 2.994, 6.526], [21.161, 7.591, 6.526], [2.764, -1.603, 6.526], [10.875, 3.901, 6.526], [18.106, 3.901, 6.526], [23.688, 8.498, 6.526], [5.292, -0.696, 6.526], [14.051, 1.149, 5.5], [19.633, 5.746, 5.5], [1.237, -3.448, 5.5], [6.819, 1.149, 5.5], [13.226, 3.448, 5.5], [20.458, 3.448, 5.5], [0.412, -1.149, 5.5], [7.644, -1.149, 5.5], [13.882, -0.318, 20.442], [11.277, -5.927, 20.828], [7.33, -4.78, 20.703], [21.056, 2.68, 20.413], [18.112, -1.391, 21.147], [27.487, 6.658, 20.53], [25.043, 2.26, 21.178], [14.103, -3.167, 24.636], [9.749, -2.916, 24.945], [5.395, -2.153, 24.762], [21.235, 0.197, 24.73], [16.79, 0.748, 25.008], [28.222, 3.457, 24.844], [23.848, 4.163, 25.031], [13.59, -0.8, 28.769], [10.871, -4.74, 28.769], [6.503, -4.083, 28.769], [20.676, 2.483, 28.769], [17.958, -1.457, 28.769], [27.763, 5.767, 28.769], [25.044, 1.827, 28.769], [14.414, -3.098, 32.518], [10.047, -2.442, 32.518], [5.679, -1.785, 32.518], [21.501, 0.185, 32.518], [17.133, 0.842, 32.518], [28.588, 3.468, 32.518], [24.22, 4.125, 32.518]]}, "structure_relaxed_by_DFT": {"cell_angstrom": [[1.649, -4.597, 0.0], [25.628, 9.194, 0.0], [0.0, 0.0, 38.018]], "elements": ["Mo", "Mo", "Mo", "Mo", "Mo", "Mo", "Mo", "Mo", "Si", "Si", "Si", "Si", "Mo", "Mo", "Mo", "Mo", "Mo", "Mo", "Mo", "Mo", "Mo", "Mo", "Mo", "Mo", "Mo", "Mo", "Mo", "Mo", "Si", "Si", "Si", "Si", "Si", "Si", "Si", "Si", "Mo", "Mo", "Mo", "Mo", "Mo", "Mo", "Mo", "Mo", "Si", "Si", "Si", "Si", "Mo", "Mo", "Mo", "Mo", "Mo", "Mo", "Mo", "Mo", "Si", "Si", "Si", "Si", "Si", "Si", "Si", "Si", "Mo", "Mo", "Mo", "Mo", "Mo", "Mo", "Mo", "Mo", "Si", "Si", "Si", "Si", "Mo", "Mo", "Mo", "Mo", "Mo", "Mo", "Mo", "Mo", "Mo", "Mo", "Mo", "Mo", "Mo", "Mo", "Mo", "Mo", "Si", "Si", "Si", "Si", "Si", "Si", "Si", "Si", "Mo", "Mo", "Mo", "Mo", "Mo", "Mo", "Mo", "Mo", "Si", "Si", "Si", "Si", "Mo", "Mo", "Mo", "Mo", "Mo", "Mo", "Mo", "Mo", "Si", "Si", "Si", "Si", "Si", "Si", "Si", "Si", "K", "K", "K", "K", "K", "K", "K", "K", "K", "K", "K", "K", "K", "K", "K", "K", "K", "K", "K", "K", "K", "K", "K", "K", "K", "K", "K", "K"], "positions_angstrom": [[11.598, 1.558, 17.878], [18.81, 1.547, 17.878], [24.436, 6.161, 17.885], [6.065, -3.013, 17.887], [9.225, 0.727, 17.891], [16.469, 0.712, 17.895], [22.06, 5.335, 17.887], [3.713, -3.898, 17.87], [11.278, -1.147, 18.039], [16.847, 3.439, 18.018], [24.056, 3.457, 18.078], [4.029, -1.177, 18.045], [7.34, 2.639, 17.045], [14.573, 2.629, 17.043], [20.171, 7.237, 16.993], [1.776, -1.975, 16.999], [13.523, -0.34, 16.993], [19.106, 4.256, 17.034], [26.331, 4.243, 17.038], [6.297, -0.335, 17.032], [10.01, 2.308, 15.649], [17.246, 2.307, 15.64], [22.832, 6.909, 15.658], [4.446, -2.291, 15.647], [10.847, -0.014, 15.649], [16.432, 4.58, 15.64], [23.67, 4.583, 15.656], [3.625, -0.019, 15.65], [12.589, 1.924, 15.641], [19.816, 1.919, 15.646], [25.401, 6.517, 15.639], [7.012, -2.681, 15.635], [8.281, 0.375, 15.637], [15.519, 0.376, 15.636], [21.093, 4.968, 15.641], [2.694, -4.226, 15.644], [11.866, 4.256, 14.336], [19.098, 4.255, 14.334], [24.683, 8.852, 14.335], [6.288, -0.342, 14.335], [9.001, -1.96, 14.335], [14.582, 2.635, 14.332], [21.814, 2.636, 14.335], [1.773, -1.964, 14.337], [9.608, 3.446, 13.366], [16.841, 3.444, 13.362], [22.425, 8.043, 13.37], [4.031, -1.153, 13.365], [9.154, 0.689, 13.256], [16.382, 0.687, 13.256], [21.97, 5.286, 13.265], [3.575, -3.911, 13.266], [11.713, 1.606, 13.264], [17.3, 6.204, 13.264], [24.53, 6.203, 13.264], [4.485, 1.605, 13.256], [13.224, 3.446, 12.257], [20.457, 3.448, 12.257], [0.41, -1.15, 12.258], [7.643, -1.15, 12.258], [14.049, 1.149, 12.257], [19.634, 5.745, 12.257], [1.237, -3.448, 12.258], [6.82, 1.149, 12.258], [10.887, 3.906, 11.251], [18.118, 3.906, 11.251], [23.701, 8.502, 11.251], [5.305, -0.691, 11.251], [8.334, 2.99, 11.251], [15.565, 2.99, 11.251], [21.148, 7.586, 11.251], [2.751, -1.607, 11.251], [10.435, 1.149, 11.127], [16.017, 5.746, 11.127], [23.249, 5.746, 11.127], [3.203, 1.149, 11.127], [8.165, 0.335, 10.202], [13.747, 4.931, 10.202], [20.979, 4.931, 10.202], [0.934, 0.335, 10.202], [12.705, 1.964, 10.202], [18.287, 6.56, 10.202], [25.519, 6.56, 10.202], [5.474, 1.964, 10.202], [10.842, 0.014, 8.844], [16.424, 4.611, 8.844], [23.656, 4.611, 8.844], [3.611, 0.014, 8.844], [10.028, 2.284, 8.844], [17.259, 2.284, 8.844], [22.842, 6.881, 8.844], [4.446, -2.312, 8.844], [11.753, 4.216, 8.858], [18.984, 4.216, 8.858], [24.567, 8.813, 8.858], [6.171, -0.381, 8.858], [7.468, 2.679, 8.858], [14.699, 2.679, 8.858], [20.282, 7.275, 8.858], [1.886, -1.918, 8.858], [12.659, 1.947, 7.512], [18.242, 6.544, 7.512], [25.473, 6.544, 7.512], [5.428, 1.947, 7.512], [8.211, 0.352, 7.512], [15.443, 0.352, 7.512], [21.025, 4.948, 7.512], [2.629, -4.245, 7.512], [10.436, 1.149, 6.442], [16.018, 5.746, 6.442], [23.25, 5.746, 6.442], [3.204, 1.149, 6.442], [8.347, 2.994, 6.526], [15.578, 2.994, 6.526], [21.161, 7.591, 6.526], [2.764, -1.603, 6.526], [10.875, 3.901, 6.526], [18.106, 3.901, 6.526], [23.688, 8.498, 6.526], [5.292, -0.696, 6.526], [14.051, 1.149, 5.5], [19.633, 5.746, 5.5], [1.237, -3.448, 5.5], [6.819, 1.149, 5.5], [13.226, 3.448, 5.5], [20.458, 3.448, 5.5], [0.412, -1.149, 5.5], [7.644, -1.149, 5.5], [13.813, -0.342, 20.406], [11.336, -6.042, 20.787], [7.378, -4.901, 20.667], [21.056, 2.732, 20.365], [18.115, -1.335, 21.104], [27.464, 6.783, 20.451], [25.035, 2.557, 21.136], [14.061, -3.177, 24.624], [9.715, -2.86, 24.956], [5.369, -2.148, 24.777], [21.195, 0.184, 24.687], [16.766, 0.752, 25.004], [28.207, 3.43, 24.847], [23.821, 4.19, 25.028], [13.597, -0.804, 28.78], [10.879, -4.744, 28.78], [6.511, -4.088, 28.78], [20.684, 2.479, 28.78], [17.965, -1.461, 28.78], [27.771, 5.763, 28.78], [25.052, 1.823, 28.78], [14.422, -3.102, 32.529], [10.054, -2.446, 32.529], [5.686, -1.789, 32.529], [21.509, 0.181, 32.529], [17.141, 0.838, 32.529], [28.595, 3.464, 32.529], [24.227, 4.121, 32.529]]}, "work_of_adhesion_is_capped": "The calculated work to part is larger than the metal's own work of cohesion, so the work of adhesion is the latter. The work to part is the interface's, and a margin of under about 0.1 J/m² doesn't settle which would break first.", "notes_on_the_results": {"warnings": ["The first layer's atoms have moved sideways against one another by 0.8 Å in rms, so that layer has turned or rearranged under the rest of the film, and the results are for that structure. In PET-MAD this placing takes 0.68 J/m² to part, against a median of 0.68 for all 16."]}, "run_times": ["search of a film's placings with PET-MAD (156 atoms): 83 s on 16 vCPUs (AMD EPYC).", "r²SCAN+rVV10 relaxation of a slab, 5 runs (28 to 156 atoms): 28 to 870 s each on 16 vCPUs (AMD EPYC, Intel Xeon)."]}